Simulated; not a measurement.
{"formula": "InCrSe3", "space_group": "Pnma", "property": "altermagnetism and spin splitting", "method": {"name": "r²SCAN+rVV10", "program": "dft", "known_error": "Its classing of a given order agreed with a second analysis for all 137 antiferromagnets in our tests, and r²SCAN overstated the largest splitting by 40% in the one metal that we set against photoemission (Yang et al., arXiv:2405.12575)."}, "notes": ["The remaining notes are on the crystal's structure and ground state.", "Without a U, the gap in r²SCAN+rVV10 of a compound with moments on an open d shell can be several times too narrow.", "r²SCAN+rVV10 can choose the wrong magnetic order, or give one to a crystal that really has none."], "structure": {"cell": {"a": 10.581, "b": 3.862, "c": 12.696}, "sites": [["In", "4c", 0.2238, 0.25, 0.1985], ["Cr", "4c", 0.4099, 0.25, 0.8911], ["Se", "4c", 0.2514, 0.25, 0.4004], ["Se", "4c", 0.4359, 0.25, 0.6861], ["Se", "4c", 0.4304, 0.25, 0.0911]], "relaxed_in": "r²SCAN+rVV10", "starting_structure": "a calculated one from the Alexandria database"}, "values": {"is_altermagnet": true, "largest_spin_moment_within_a_sphere_μB": 2.94, "wave_type": "d", "mean_splitting_in_the_top_1_eV_of_filled_states_eV": 0.02, "mean_splitting_in_the_bottom_1_eV_of_empty_states_eV": 0.009, "largest_splitting_in_those_filled_states_eV": 0.111, "is_clearly_below_other_sorts_of_order": true, "best_other_order_less_best_altermagnet_meV_per_magnetic_atom": 2.1}, "ground_state": {"method": "r²SCAN+rVV10", "program": "dft", "energy_above_hull_meV_per_atom": 31, "magnetic_order": "antiferromagnetic"}, "notes_on_the_results": {"notes": ["In the calculated order, spins are parallel out to 3.87 Å, and opposed in all of the Cr–Cr pairs at 6.39 Å and in none at 6.70 Å. The real crystal's pattern can be another.", "It is an altermagnet, of d-wave type. No translation or inversion takes one spin's atoms to the other's, but a twofold screw rotation does. So the two spins' bands are split, with a sign that changes across two surfaces through Γ. Of the orders that were searched, the best that isn't an altermagnet lies 2.4 meV per Cr higher. That compares the best order of each sort on the structure and k-points of the search's rougher runs, and so leaves out what each gains by relaxing. The two oppose about the same shares of the near pairs of spins, so a list of orders by those shares may show them as one. An order that alternates from cell to cell is no altermagnet. For each of the 7 distinct ways to double the cell, the one that is most like this order was also run, with no atom moved from this order's own relaxed structure. The lowest of those, which alternates across the (100) planes, lies 2.1 meV per Cr higher. The energy that is given for the best other order counts the lowest of the doubled cells too.", "The splittings leave out spin–orbit coupling, and are between each band and the same band of the other spin at its k-point. A mean splitting is over a mesh of 251 k-points that is skewed to keep off the planes where symmetry allows no splitting. The largest splitting found in the top 1 eV of the filled states is 0.11 eV, between −0.67 and −0.56 eV from the valence top, at a point near k = (0.17, 0.31, 0.26). Bands are paired in order of energy, which understates a splitting where they cross. Here k is in the reciprocal axes of the conventional cell."]}, "run_times": {"this_property": ["r²SCAN+rVV10 single point with band energies (20 atoms, 84 k-points, bands at 125 k-points, spin-polarised): 72 s on 16 vCPUs (AMD EPYC).", "r²SCAN+rVV10 single point, 8 runs (spin-polarised): from 21 s (20 atoms, 48 k-points) to 55 s (40 atoms, 24 k-points) on 16 vCPUs (AMD EPYC), summing to 5.0 min.", "Together these used 1.7 vCPU-hours."]}}